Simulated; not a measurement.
{"formula": "Ba2Mg3H10", "space_group": "C2/m", "property": "relaxed structure and formation energy", "method": {"name": "r²SCAN", "program": "dft", "known_error": "On compounds other than oxides and halides in our tests, it missed measured formation enthalpies by 0.06 eV per atom and volumes by 1.6% on average. Its competing phases and elements may have used one too. Put on one zero, their energies agreed within 0.13 meV per atom in nine of ten, but about one magnetic run in fifty ended in another state."}, "notes": ["A learned potential took the relaxation's first steps, and DFT finished it. No distortion of lower symmetry was looked for, except any that an order of spins or orbitals brings, so the crystal may be unstable against one.", "The hull is built from a list of measured and predicted phases of these elements, in the same method. Most of those were relaxed by a learned potential and then loosely by DFT, which in a few left the potential's cell as it was.", "The formation energy leaves out zero-point energy, which matters with so much hydrogen.", "A label such as Ba1 counts that element's sites, in the structure's order.", "The formation energy is relative to bcc Ba, hcp Mg and H₂ molecules.", "Our list of phases has no other structure of this formula, so none was compared.", "The gap in r²SCAN is typically 20 to 30% too narrow, by our tests."], "values": {"formation_energy_eV_per_atom": -0.469, "energy_above_hull_meV_per_atom": 0, "cohesive_energy_eV_per_atom": 2.64, "band_gap_eV": 3.61, "gap_is_direct": false, "least_direct_gap_eV": 3.98, "density_g_per_cm3": 3.12, "volume_Å3_per_atom": 12.68, "magnetic_order": "none", "dimensions_of_bonding": 3, "is_polar": false, "nearest_neighbours_Å": {"Mg–H": 1.89, "Ba–H": 2.62}, "neighbours": {"Ba1": "12 H at 2.68 to 2.96 Å [BaH₁₂ cuboctahedron]", "Ba2": "13 H at 2.62 to 3.22 Å", "Mg1 and Mg2": "6 H at 1.91 to 2.03 Å [MgH₆ octahedron, angles 82 to 105°]", "Mg3": "6 H at 1.89 to 2.19 Å [MgH₆ octahedron, uneven bonds, angles 77 to 101°]", "H1": "2 Mg at 2.03 Å (180° apart) and 4 Ba (2 at 2.96 and 2 at 3.07 Å)", "H2": "2 Mg at 1.99 Å (100° apart) and 2 Ba at 2.70 Å", "H3": "2 Mg at 1.95 Å (95° apart) and 2 Ba at 2.83 and 3.22 Å", "H4": "1 Mg at 1.93 Å and 4 Ba (1 at 2.72, 2 at 2.96 and 1 at 3.07 Å)", "H5": "2 Mg at 1.94 and 2.19 Å (171° apart) and 3 Ba (1 at 2.87 and 2 at 2.94 Å)", "H6": "3 Mg (1 at 1.96 and 2 at 1.97 Å)", "H7": "2 Mg at 1.91 and 1.92 Å (126° apart) and 2 Ba at 2.73 Å", "H8": "1 Mg at 1.89 Å and 3 Ba (1 at 2.62, 1 at 2.68 and 1 at 2.73 Å)"}, "shortest_distances_of_other_pairs_Å": {"Mg–Mg": 2.87, "Ba–Mg": 3.55}, "lowest_mixture_of_other_formulas": [{"formula": "Ba6Mg7H26", "space_group": "Immm", "share_of_atoms": 0.743, "formation_energy_eV_per_atom": -0.494, "structure_is_from": "the Materials Project"}, {"formula": "Ba2Mg7H18", "space_group": "P-1", "share_of_atoms": 0.257, "formation_energy_eV_per_atom": -0.39, "structure_is_by_analogy": true}], "energy_above_that_mixture_meV_per_atom": -2}, "structure": {"cell": {"a": 17.936, "b": 5.835, "c": 7.836, "beta": 111.92}, "sites": [["Ba", "4i", 0.1149, 0, 0.7238], ["Ba", "4i", 0.215, 0, 0.3064], ["Mg", "4g", 0, 0.2457, 0], ["Mg", "4i", 0.3266, 0, 0.988], ["Mg", "4i", 0.4268, 0, 0.5547], ["H", "4e", 0.25, 0.25, 0], ["H", "4h", 0, 0.2811, 0.5], ["H", "4i", 0.0226, 0, 0.1804], ["H", "4i", 0.2671, 0, 0.7265], ["H", "4i", 0.3651, 0, 0.2552], ["H", "4i", 0.4771, 0, 0.8231], ["H", "8j", 0.1097, 0.2405, 0.0177], ["H", "8j", 0.1502, 0.2639, 0.4847]], "relaxed_in": "r²SCAN", "before_relaxation": {"source": "a calculated one from the Materials Project", "space_group": "C2/m", "cell": {"a": 17.971, "b": 5.852, "c": 7.864, "beta": 111.96}, "sites": [["Ba", "4i", 0.1149, 0, 0.7235], ["Ba", "4i", 0.2144, 0, 0.3055], ["Mg", "4g", 0, 0.2453, 0], ["Mg", "4i", 0.3269, 0, 0.9882], ["Mg", "4i", 0.4266, 0, 0.5546], ["H", "4e", 0.25, 0.25, 0], ["H", "4h", 0, 0.2819, 0.5], ["H", "4i", 0.0235, 0, 0.18], ["H", "4i", 0.2679, 0, 0.7274], ["H", "4i", 0.3653, 0, 0.2549], ["H", "4i", 0.4768, 0, 0.8231], ["H", "8j", 0.1093, 0.2413, 0.0165], ["H", "8j", 0.1501, 0.2645, 0.4844]]}}, "notes_on_the_results": {"notes": ["Through its 12 H, Ba1 shares faces with 4 Ba and 5 Mg, edges with 1 Ba and 2 Mg, and corners with 5 Ba and 2 Mg. Through its 13 H, Ba2 shares faces with 6 Ba and 4 Mg, edges with 2 Mg, and corners with 5 Ba and 3 Mg. Through its 6 H, Mg1 shares edges with 4 Ba and 2 Mg, and corners with 4 Mg (Mg–H–Mg 126 to 131°). Through its 6 H, Mg2 shares faces with 6 Ba, and corners with 1 Ba and 5 Mg (Mg–H–Mg 126 to 180°). Through its 6 H, Mg3 shares faces with 3 Ba, an edge with 1 Mg, and corners with 4 Ba and 3 Mg (Mg–H–Mg 131 to 171°).", "The relaxed crystal is itself among the listed phases, one from the Materials Project, and the Materials Project or the COD lists a sample in its space group.", "No moments survive from a start with parallel spins.", "The band gap is indirect, from a point near k = (0.93, 0.31, −0.01) to the zone-boundary point k = (1, 0, −0.5). The least direct gap lies at Γ. Here k is in the reciprocal axes of the conventional cell."]}, "run_times": {"relaxation_and_ground_state": ["r²SCAN single point, 2 runs (30 atoms): 6 s (24 k-points, spin-polarised) and 7 s (120 k-points) on 16 vCPUs (AMD EPYC).", "r²SCAN relaxation (30 atoms, 24 k-points, 5 steps): 8 s on 16 vCPUs (AMD EPYC).", "r²SCAN single point with band energies, 3 runs (30 atoms, 24 k-points): from 6 s (bands at 15 k-points) to 11 s (bands at 80 k-points) on 16 vCPUs (AMD EPYC), summing to 27 s.", "Together these used 13 vCPU-minutes."]}}